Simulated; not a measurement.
{"formula": "Ca4TiN4", "space_group": "P-1", "property": "large polarons", "method": {"name": "r²SCAN, by Fröhlich's model and Feynman's solution of it, from the band masses, the Born charges and the vibrations at Γ", "program": "dft", "known_error": "In our tests on six simple semiconductors and halides, the electrons' coupling lay within 20% of the value that follows from measurements in five (listed by Devreese, arXiv:cond-mat/0004497) and was half of it in CuCl (whose measured phonon we took from memory), and holes, edges of d or f bands and compounds of Pb, Bi or Po weren't tested."}, "notes": ["Masses are in electron masses, at the polar phonons' energy from each band edge, and α is the Fröhlich coupling. The model leaves out short-range forces, which can trap a carrier whatever its α.", "Here k is in the reciprocal vectors of the cell that is given.", "The remaining notes are on the crystal's structure and ground state.", "The gap in r²SCAN is typically 20 to 30% too narrow, by our tests."], "caution": "Some of these results are doubtful; see the notes after them.", "values": {"electron_frohlich_coupling": 1.27, "electron_polaron_binding_meV": 83, "electron_polaron_mass_m_e": 0.72, "hole_frohlich_coupling": 2.38, "hole_polaron_binding_meV": 159, "hole_polaron_mass_m_e": 3.3, "mean_longitudinal_polar_phonon_meV": 64}, "structure": {"cell": {"a": 5.972, "b": 6.009, "c": 8.957, "alpha": 71.69, "beta": 79.55, "gamma": 67.97}, "sites": [["Ca", "2i", 0.2287, 0.4204, 0.3231], ["Ca", "2i", 0.2358, 0.9543, 0.1063], ["Ca", "2i", 0.2611, 0.7703, 0.5189], ["Ca", "2i", 0.2706, 0.5191, 0.9274], ["Ti", "2i", 0.284, 0.1523, 0.7435], ["N", "2i", 0.0294, 0.2916, 0.8898], ["N", "2i", 0.1186, 0.1674, 0.5718], ["N", "2i", 0.482, 0.3649, 0.696], ["N", "2i", 0.487, 0.824, 0.8639]], "relaxed_in": "r²SCAN", "starting_structure": "a measured one from the Crystallography Open Database"}, "ground_state": {"method": "r²SCAN", "program": "dft", "energy_above_hull_meV_per_atom": 0, "magnetic_order": "none"}, "notes_on_the_results": {"notes": ["ε∞ is 5.65 and ε₀ is 15.7, and 1/ε∞ − 1/ε₀, as a mean over directions, is 0.113. The longitudinal polar modes that screen most lie between 38 and 89 meV.", "Electrons, at Γ: the conductivity mass is 0.57, and α uses ⟨√m⟩² = 0.58. Summed over the polar modes, α is 1.27, and with a mean phonon of 64 meV the length √(ħ/2mω) is 10.2 Å. The polaron is bound by 82.9 meV, and its mass is 0.72.", "Holes, at the zone-boundary point k = (0.5, 0.5, 0): the conductivity mass is 1.7, and α uses ⟨√m⟩² = 2.1. Summed over the polar modes, α is 2.38, and with a mean phonon of 64 meV the length √(ħ/2mω) is 5.4 Å. The polaron is bound by 159 meV, and its mass is 3.3. With the band's anisotropy, the coupling is taken to add to the polaron's mass as α = 3.06 would in a round band. By direction and band, the masses run from about 0.92 to 8.0 or more, so one mass stands for them only roughly. So heavy a carrier, with so short a length, may really be a small polaron, which this model doesn't describe. Another valley at a point near k = (0.08, 0.1, −0.33), 0.08 eV further from the gap, is left out."]}, "run_times": {"this_property": ["r²SCAN DFPT Γ-point phonons, permittivity and Born charges with their ground state (18 atoms, 60 k-points, further k-points of its own for the field's response): 84 s on 16 vCPUs (AMD EPYC).", "r²SCAN single point with band energies, 2 runs (18 atoms, 32 k-points, bands at 189 k-points): 15 to 20 s each on 16 vCPUs (AMD EPYC).", "r²SCAN single point with band energies, 3 runs (18 atoms, 32 k-points): from 16 s (bands at 7 k-points) to 16 s (bands at 15 k-points) on 4 vCPUs (AMD EPYC), summing to 48 s.", "Together these used 35 vCPU-minutes."]}}